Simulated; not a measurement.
{"formula": "Ti2P", "space_group": "P-62m", "property": "surface energy and work function", "of": {"face": "(0 0 0 1)", "terminations": ["Ti3P2, with Ti3P at 1.75 Å beneath it as cut", "Ti3P, with Ti3P2 at 1.75 Å beneath it as cut"]}, "method": {"name": "r²SCAN on a slab", "program": "dft", "known_error": "In our r²SCAN tests, work functions were 0.2 eV too low on average and up to 0.7 (37 faces of 16 crystals), and five elements' mean surface energies within 21% of measurement; compounds' are untested."}, "notes": ["The surface stress is rough: in our test on one face of a metal, it went from 0.8 to 1.9 N/m with the mesh and the thickness.", "The cut breaks 23.9 Ti–P (2.42 to 2.66 Å) and 23.9 Ti–Ti (2.84 to 2.94 Å) bonds per nm², for the two new faces together.", "The slab's two sides differ, so its energy and stress are their means, and any pair of numbers is in the order of the terminations.", "The slab is bare and stoichiometric. A learned potential (PET-OMat) chose its cut and starting positions, from which r²SCAN relaxed it, with its middle held. A reconstruction may have been missed, and no other thickness was tried.", "The remaining notes are on the crystal's structure and ground state.", "A real form can lie above another if it is made at high pressure or temperature. DFT can also misrank two forms, as r²SCAN puts rutile above anatase, and hcp Co above bcc."], "caution": "The crystal's structure or ground state is in some doubt; see the notes after the results.", "values": {"mean_surface_energy_J_per_m2": 2.16, "work_function_eV": [3.78, 3.38], "mean_tensile_surface_stress_averaged_over_directions_N_per_m": 1.9, "outer_atoms_move_out_from_slab_middle_A": [{"Ti": 0.03, "P": -0.1}, {"Ti": -0.2, "P": 0.08}]}, "structure": {"cell": {"a": 6.6, "c": 3.505}, "sites": [["Ti", "3f", 0.4079, 0, 0], ["Ti", "3g", 0.7462, 0, 0.5], ["P", "1a", 0, 0, 0], ["P", "2d", "1/3", "2/3", 0.5]], "relaxed_in": "r²SCAN", "starting_structure": "a calculated one from the Materials Project", "slab": {"atoms": 27, "thickness_A": 10.5, "surface_cell": {"a": 6.6, "b": 6.6, "gamma": 120.0}}}, "ground_state": {"method": "r²SCAN", "program": "dft", "energy_above_hull_meV_per_atom": 13, "magnetic_order": "none"}, "notes_on_the_results": {"notes": ["The remaining notes are on the crystal's structure and ground state.", "The crystal lies 13 meV per atom above another structure of this formula, one from OQMD in space group Pnma."]}, "run_times": {"this_property": ["The learned potential PET-OMat, first guess at the structure, which DFT may not use (9 atoms): 19 s on 4 vCPUs (Intel Xeon).", "The learned potential PET-OMat, screening and relaxations of candidate slabs, 4 runs (at most 112 atoms): from 25 s (1 face) to 3.4 min (10 faces) on 16 vCPUs (AMD EPYC), summing to 6.8 min.", "r²SCAN relaxation in a fixed cell, 4 runs (cell with vacuum): from 31 s (27 atoms, 36 k-points, 6 steps) to 78 s (27 atoms, 66 k-points, 6 steps) on 16 vCPUs (AMD EPYC), summing to 3.7 min.", "r²SCAN single point, 4 runs (cell with vacuum): from 25 s (27 atoms, 81 k-points) to 66 s (27 atoms, 144 k-points) on 16 vCPUs (AMD EPYC), summing to 3.1 min.", "r²SCAN single point, 3 runs (9 atoms): from 37 s (1,539 k-points) to 2.1 min (1,728 k-points) on 4 vCPUs (AMD EPYC), summing to 3.6 min.", "Together these used 3.9 vCPU-hours.", "These runs were for 4 cuts of its faces together."]}}